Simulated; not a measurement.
{"material": "amorphous SiO₂/largely crystalline HfO₂ with an oxide layer of 50% Lu and 50% Yb", "family": "dipole layers between amorphous silica and largely crystalline hafnia", "design": {"dopant": "Lu", "codopant": "Yb", "share": 50}, "added_cations_1e14_per_cm2": {"Lu": 3.63, "Yb": 3.63}, "method": "Learned potentials made this structure. NEP89 quenched the two films, and PET-MAD relaxed them, and then, with every mass set to 25 u, melted the middle of the stack at 5000 K, held it at 3200 K for 4.5 ps, cooled it to 1400 K in 9 ps and then to 100 K, and relaxed it. r²SCAN in VASP at 420 eV (PAW, Γ point, dipole correction) then relaxed it for up to 12 steps, towards 0.12 eV/Å. Atoms tagged 0 stayed where the potentials put them, and those tagged 2 moved as one body. A threshold shift is the vacuum step of a blank, which is the same stack with a layer of HfO₂, less this stack's. The learned potential is poor for open 4f shells, so it melted Lu in place of Yb, and only the DFT relaxation tells the two apart. There Yb is trivalent, with its 4f electrons held in the core, so their levels are left out of the gap. Our DFT code has no PAW file of Eu, Gd or Yb with 4f in the core, so VASP calculated these cells. The undoped ones are our DFT code's.", "check_against_measurements": "This method missed its check: for six elements, differences between mean shifts were 0.32 V off, where 0.25 was allowed and predicting no change gives 0.44. That supports a large change's direction, and not its size. The other quantities are unchecked. No measured shift was compared for Lu. No measured shift was compared for Yb.", "limits": "There is no silicon channel, gate metal or fixed charge, and the layer was put at the interface by hand. The potentials have no explicit long-range electrostatics. PET-MAD's energies favour large dipoles more than r²SCAN's do, so it probably exaggerates differences between layers. The slab's free faces can set its gap. The melt's height is fixed by an assumed volume for each oxide, which the added thickness mostly repeats.", "note": "This is one small glass. Its step scatters from glass to glass by 0.6 to 1.2 V, depending on the layer, so only the mean of many is a prediction. A state's shares are of its weight inside VASP's PAW spheres, and another division would give other shares.", "zero_of_the_shifts": "The blank only adds HfO₂ to HfO₂, which should shift nothing, yet its vacuum step lies 0.26 ± 0.05 V from that of the stack with no layer, for an unknown cause. So the zero of these shifts is unsure by about that much, and those from the blank were mostly more negative than the measured ones.", "threshold_shift_of_all_cells_V": {"mean": -0.288, "standard_error": 0.083, "cells": 128, "mean_from_the_stack_with_no_layer": -0.023}, "r2SCAN": {"vacuum_step_hafnia_less_silica_eV": -0.983, "slab_gap_eV": 4.032, "highest_filled_state_shares": {"O": 0.95, "Si": 0.0, "Hf": 0.05, "Yb": 0.0, "Lu": 0.0}, "lowest_empty_state_shares": {"O": 0.2, "Si": 0.0, "Hf": 0.67, "Yb": 0.09, "Lu": 0.04}, "threshold_shift_V": -0.913, "largest_force_left_eV_per_angstrom": 0.367, "dopants": {"Lu": {"effective_coordination_number": 5.16, "oxygen_bond_angstrom": 2.186, "share_of_its_oxygens_on_Si": 0.55, "share_of_its_oxygens_on_Hf": 0.55}, "Yb": {"effective_coordination_number": 5.5, "oxygen_bond_angstrom": 2.225, "share_of_its_oxygens_on_Si": 0.52, "share_of_its_oxygens_on_Hf": 0.65}}, "Si_O_Si_bridges": 38, "oxygens_on_one_Si": 20, "O_O_bonds": 0}, "structure_from_the_learned_potentials": {"cell_angstrom": [10.5, 10.5, 29.0], "elements": "O O O O Si Si O Si Si Si Si O O Si O O O O Si O O O Si O O O Si Si O Si Si Si Si O O O O Si O O O Si O Si O O O O Si O O O O O O Si Si O Si O O O O O Si O O O O Si O O Hf O O O O O O O O O O O O O O Hf O Hf O Hf O O Hf O O O O O Hf Hf O Hf O O O O O Hf O Hf Hf Hf O Hf O Hf O Hf O O O O O O Hf Hf Hf O Hf O O O Hf Hf Hf O O O O Hf Hf O O Yb O O O O O O O Yb O O Yb O Yb Lu Lu O Lu Lu", "tags": "11100110101111110100100100100100010101110111101110000011010011101010010111211112112221122211221212112121222222211222121212121112221211212112111211111111111111111111", "positions_angstrom": [[1.563, 4.192, 11.132], [0.827, 4.848, 13.638], [0.898, 6.617, 10.489], [1.158, 9.436, 7.215], [10.282, 9.322, 8.021], [7.17, 7.308, 11.942], [2.919, 3.156, 13.241], [3.871, 9.848, 6.529], [2.103, 4.473, 12.651], [7.702, 5.45, 6.48], [3.648, 0.282, 9.385], [9.723, 1.366, 15.701], [1.801, 1.234, 14.716], [7.55, 10.264, 12.371], [9.888, 8.778, 16.05], [3.205, 5.632, 12.701], [6.388, 6.367, 6.281], [2.141, 0.633, 9.861], [8.786, 3.986, 8.873], [4.925, 8.612, 6.359], [10.244, 4.643, 9.171], [4.45, 1.598, 8.85], [5.206, 7.167, 7.042], [10.402, 1.366, 10.805], [5.641, 7.363, 8.607], [8.546, 9.056, 5.441], [3.005, 9.271, 17.074], [4.771, 2.083, 7.337], [7.656, 3.997, 5.746], [1.144, 5.13, 9.836], [1.164, 9.407, 5.603], [3.706, 4.853, 7.937], [9.131, 0.048, 5.844], [4.795, 4.992, 9.172], [3.899, 6.18, 7.002], [8.41, 3.248, 10.276], [9.299, 10.493, 7.474], [9.017, 2.098, 11.282], [3.285, 5.099, 15.395], [6.645, 7.328, 13.462], [9.624, 7.906, 7.56], [0.823, 0.058, 10.579], [3.485, 9.152, 15.579], [2.082, 4.971, 16.395], [4.206, 8.631, 12.933], [0.422, 7.996, 5.195], [4.437, 10.045, 10.596], [6.134, 6.609, 10.964], [4.991, 6.509, 9.807], [3.931, 3.467, 7.105], [6.352, 2.299, 7.205], [4.395, 0.877, 6.294], [0.125, 0.099, 5.137], [2.744, 9.601, 5.344], [8.403, 10.346, 13.728], [3.069, 1.63, 13.861], [9.46, 7.758, 5.925], [1.106, 9.47, 11.732], [7.792, 2.586, 6.551], [8.871, 6.288, 5.704], [9.216, 2.653, 12.77], [7.931, 0.878, 11.285], [7.844, 8.788, 11.586], [8.246, 1.367, 5.562], [4.503, 10.046, 12.226], [8.867, 2.793, 7.762], [3.626, 7.148, 10.248], [2.251, 5.004, 8.636], [7.91, 5.144, 8.086], [0.406, 6.263, 14.363], [3.472, 9.816, 8.117], [10.429, 9.468, 9.621], [7.695, 5.491, 13.982], [10.173, 4.758, 18.785], [1.42, 9.514, 23.86], [2.309, 8.042, 17.931], [7.197, 1.45, 15.789], [8.268, 2.357, 20.172], [0.284, 1.841, 18.661], [6.663, 6.016, 23.863], [4.25, 9.939, 17.901], [2.878, 1.917, 17.679], [1.735, 7.764, 22.043], [9.478, 9.519, 23.81], [9.474, 6.023, 23.817], [3.143, 9.857, 20.158], [6.08, 5.733, 15.202], [5.515, 0.766, 23.431], [4.265, 4.273, 21.85], [8.107, 6.02, 22.341], [7.92, 9.641, 20.194], [3.974, 6.995, 18.986], [4.265, 0.766, 21.845], [6.99, 4.268, 22.047], [7.719, 7.778, 19.291], [6.989, 0.768, 22.046], [2.66, 6.094, 20.24], [4.221, 6.026, 23.808], [8.93, 10.206, 17.878], [0.795, 7.404, 13.303], [5.519, 4.268, 23.434], [1.033, 1.764, 16.443], [6.989, 7.768, 22.049], [8.51, 4.261, 19.647], [1.738, 0.766, 22.043], [9.517, 0.768, 21.857], [9.477, 2.518, 23.812], [6.664, 9.518, 23.863], [1.735, 4.27, 22.037], [2.853, 9.516, 22.327], [4.222, 9.519, 23.8], [5.072, 10.222, 19.851], [8.39, 10.122, 15.8], [0.272, 0.766, 23.438], [9.516, 4.27, 21.858], [5.514, 7.767, 23.435], [1.088, 3.694, 16.272], [0.273, 4.267, 23.438], [9.658, 7.403, 18.635], [0.27, 7.765, 23.441], [7.451, 6.954, 17.458], [1.419, 6.013, 23.861], [4.695, 7.024, 17.095], [1.42, 2.52, 23.854], [4.376, 1.796, 14.814], [7.696, 4.422, 17.916], [9.286, 0.642, 19.626], [2.855, 6.018, 22.329], [8.105, 9.518, 22.339], [4.222, 2.518, 23.799], [6.028, 5.433, 17.225], [6.663, 2.517, 23.858], [5.64, 8.279, 19.448], [5.241, 3.544, 16.78], [8.107, 2.517, 22.337], [0.169, 8.859, 17.846], [2.854, 2.519, 22.325], [2.67, 2.603, 20.166], [8.636, 4.267, 15.43], [9.517, 7.765, 21.857], [5.088, 5.296, 19.027], [8.378, 2.527, 14.589], [1.994, 0.872, 19.245], [4.264, 7.766, 21.847], [6.475, 9.464, 15.923], [5.204, 7.965, 15.09], [8.488, 6.346, 12.09], [2.596, 4.959, 17.947], [6.826, 3.704, 13.652], [1.68, 10.309, 17.261], [0.977, 6.192, 15.962], [9.336, 6.473, 14.734], [5.484, 1.396, 18.895], [10.11, 7.869, 11.535], [3.415, 0.662, 12.64], [0.446, 9.98, 19.629], [1.498, 4.452, 19.726], [5.993, 10.43, 12.718], [9.31, 5.799, 16.968], [4.315, 3.228, 18.704], [4.807, 3.931, 14.608], [7.842, 6.051, 20.245], [5.322, 0.93, 16.547], [2.662, 7.534, 11.99]]}, "structure_after_r2SCAN": {"cell_angstrom": [10.5, 10.5, 29.0], "elements": "O O O O Si Si O Si Si Si Si O O Si O O O O Si O O O Si O O O Si Si O Si Si Si Si O O O O Si O O O Si O Si O O O O Si O O O O O O Si Si O Si O O O O O Si O O O O Si O O Hf O O O O O O O O O O O O O O Hf O Hf O Hf O O Hf O O O O O Hf Hf O Hf O O O O O Hf O Hf Hf Hf O Hf O Hf O Hf O O O O O O Hf Hf Hf O Hf O O O Hf Hf Hf O O O O Hf Hf O O Yb O O O O O O O Yb O O Yb O Yb Lu Lu O Lu Lu", "tags": "11100110101111110100100100100100010101110111101110000011010011101010010111211112112221122211221212112121222222211222121212121112221211212112111211111111111111111111", "positions_angstrom": [[1.517, 4.192, 11.097], [0.716, 4.841, 13.584], [0.849, 6.625, 10.463], [1.158, 9.436, 7.215], [10.282, 9.322, 8.021], [7.078, 7.36, 11.945], [2.85, 3.172, 13.172], [3.871, 9.848, 6.529], [2.021, 4.496, 12.622], [7.702, 5.45, 6.48], [3.608, 0.301, 9.372], [9.552, 1.397, 15.677], [1.632, 1.369, 14.688], [7.443, 10.308, 12.332], [9.681, 8.784, 16.019], [3.089, 5.687, 12.681], [6.388, 6.367, 6.281], [2.088, 0.655, 9.82], [8.786, 3.986, 8.873], [4.925, 8.612, 6.359], [10.242, 4.644, 9.126], [4.45, 1.598, 8.85], [5.206, 7.167, 7.042], [10.366, 1.347, 10.863], [5.641, 7.363, 8.607], [8.546, 9.056, 5.441], [2.79, 9.318, 16.988], [4.771, 2.083, 7.337], [7.656, 3.997, 5.746], [1.125, 5.141, 9.808], [1.164, 9.407, 5.603], [3.706, 4.853, 7.937], [9.131, 0.048, 5.844], [4.783, 5.005, 9.179], [3.899, 6.18, 7.002], [8.415, 3.265, 10.278], [9.299, 10.493, 7.474], [8.974, 2.102, 11.289], [3.104, 4.948, 15.33], [6.58, 7.394, 13.474], [9.624, 7.906, 7.56], [0.796, 0.061, 10.576], [3.295, 9.165, 15.501], [1.901, 5.0, 16.336], [4.124, 8.633, 12.898], [0.422, 7.996, 5.195], [4.356, 10.057, 10.6], [6.032, 6.637, 11.0], [4.939, 6.532, 9.8], [3.931, 3.467, 7.105], [6.352, 2.299, 7.205], [4.395, 0.877, 6.294], [0.125, 0.099, 5.137], [2.744, 9.601, 5.344], [8.282, 10.384, 13.695], [2.93, 1.659, 13.832], [9.46, 7.758, 5.925], [1.099, 9.437, 11.692], [7.792, 2.586, 6.551], [8.871, 6.288, 5.704], [9.126, 2.656, 12.782], [7.861, 0.908, 11.244], [7.732, 8.834, 11.556], [8.246, 1.367, 5.562], [4.4, 10.069, 12.225], [8.867, 2.793, 7.762], [3.562, 7.17, 10.213], [2.251, 5.004, 8.636], [7.91, 5.144, 8.086], [0.281, 6.268, 14.286], [3.472, 9.816, 8.117], [10.386, 9.484, 9.62], [7.555, 5.502, 13.93], [9.971, 4.871, 18.744], [1.177, 9.602, 23.765], [2.106, 8.089, 17.854], [7.026, 1.479, 15.705], [8.056, 2.443, 20.098], [0.045, 1.915, 18.623], [6.419, 6.104, 23.768], [4.053, 9.982, 17.793], [2.634, 1.992, 17.648], [1.491, 7.852, 21.948], [9.234, 9.607, 23.715], [9.231, 6.111, 23.723], [2.904, 9.944, 20.059], [5.907, 5.716, 15.114], [5.272, 0.854, 23.336], [4.022, 4.361, 21.755], [7.864, 6.107, 22.246], [7.642, 9.713, 20.089], [3.723, 6.932, 18.834], [4.021, 0.854, 21.75], [6.747, 4.356, 21.952], [7.477, 7.831, 19.2], [6.746, 0.855, 21.952], [2.436, 6.168, 20.167], [3.977, 6.114, 23.713], [8.723, 10.28, 17.802], [0.684, 7.394, 13.214], [5.276, 4.356, 23.34], [0.846, 1.836, 16.416], [6.746, 7.856, 21.954], [8.319, 4.344, 19.585], [1.495, 0.854, 21.948], [9.274, 0.855, 21.762], [9.233, 2.605, 23.717], [6.42, 9.606, 23.768], [1.492, 4.358, 21.942], [2.609, 9.603, 22.232], [3.978, 9.606, 23.705], [4.832, 10.204, 19.707], [8.229, 10.162, 15.756], [0.029, 0.854, 23.343], [9.273, 4.358, 21.763], [5.271, 7.855, 23.34], [0.831, 3.774, 16.323], [0.03, 4.354, 23.344], [9.419, 7.493, 18.57], [0.027, 7.852, 23.346], [7.246, 6.974, 17.377], [1.176, 6.1, 23.766], [4.5, 7.0, 16.958], [1.176, 2.607, 23.759], [4.237, 1.796, 14.788], [7.532, 4.485, 17.85], [9.036, 0.715, 19.553], [2.612, 6.105, 22.235], [7.862, 9.606, 22.244], [3.979, 2.606, 23.704], [5.858, 5.437, 17.137], [6.42, 2.605, 23.764], [5.381, 8.259, 19.318], [5.092, 3.529, 16.723], [7.864, 2.605, 22.242], [-0.049, 8.932, 17.811], [2.611, 2.607, 22.23], [2.46, 2.672, 20.094], [8.451, 4.308, 15.392], [9.274, 7.852, 21.762], [4.882, 5.283, 18.907], [8.234, 2.558, 14.569], [1.739, 0.945, 19.219], [4.021, 7.854, 21.752], [6.306, 9.521, 15.89], [5.054, 8.001, 15.045], [8.394, 6.393, 12.061], [2.432, 5.084, 17.885], [6.701, 3.72, 13.59], [1.472, 10.365, 17.213], [0.874, 6.252, 15.865], [9.212, 6.454, 14.66], [5.277, 1.407, 18.806], [10.031, 7.868, 11.469], [3.275, 0.646, 12.643], [0.192, 10.062, 19.579], [1.298, 4.515, 19.637], [5.886, 10.499, 12.684], [9.139, 5.863, 16.913], [4.131, 3.225, 18.608], [4.694, 3.909, 14.562], [7.611, 6.12, 20.156], [5.201, 0.955, 16.488], [2.574, 7.561, 11.934]]}, "run_times": ["melt and quench of 2 cells with the learned potential PET-MAD, 64 runs (164 atoms): 2,031 to 5,452 s each on 4 vCPUs (AMD EPYC, Intel Xeon).", "r²SCAN relaxation in VASP, 128 runs (164 atoms): 2,058 to 8,592 s each on 16 vCPUs (AMD EPYC, Intel Xeon).", "HSE06 single point in VASP, 4 runs (164 atoms): 1,301 to 2,022 s each on 16 vCPUs (AMD EPYC, Intel Xeon)."]}